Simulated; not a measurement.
{"material": "amorphous Ti₇₂Ba₂₈ oxide", "family": "optical oxide films and glasses", "design": {"base": "Ti", "second": "Ba", "second_percent": 28, "third": null, "third_percent": 0, "fourth": null, "fourth_percent": 0}, "nominal_atomic_percent": {"Ba": 10.29, "O": 63.24, "Ti": 26.47}, "method": "One cell of this glass, which learned potentials quenched from the melt and DFT then relaxed. One cell's values scatter about the glass's. Springs kept the hot anions from pairing. So fast a quench leaves more disorder than a real glass has, and the composition may really crystallise or unmix. VASP then calculated the cells in r²SCAN+rVV10 at one k-point, without spin. A cell counts as relaxed if no force is over 0.15 eV/Å. A learned potential proposes how the ions follow a strain or a field, and directions in which it slides are pinned. That can leave one cell's modulus a fifth too high. The moduli are Voigt's averages, an upper bound. Neighbours are counted within 1.32 times the cation's usual distance to its three nearest anions, and their means are over the cations. The mean bond length averages each kind of bond's median. The formation energy is from the elements' crystals and molecules, whose runs had their own cutoff and k-meshes, with no correction. The electrons' responses are plain r²SCAN's. The spectrum is of independent electrons on a finer mesh, with the empty bands raised by HSE06's shift. Tauc's line is fitted where α is 30,000 to 200,000 per cm, and no gap is given where it ends well below the cells' lowest transitions. The index is at 633 nm, from ε∞ in a finite field, with that spectrum's dispersion.", "check_against_measurements": {"summary": "Against measurements on dense films and bulk glasses of oxides and oxynitrides, this method's mean error, and its root-mean-square error in a change, were: density 1% low and 5% (45 cases); Young's modulus 18% low and 21% (29 cases); index 1% high and 3% (34 cases); dielectric constant κ 3% low and 37% (76 cases); Tauc gap 13% low and 23% (31 cases, and 1 with no value). Over amorphous materials of all sorts, they were 1% high and 2% for 50 bond lengths, and 1% high and 13% for 53 coordination numbers. No formation energy or thermal conductivity was compared.", "properties": {"density": {"bar": "met", "least_change_taken_as_resolved": "12%"}, "Young's modulus": {"bar": "missed, with an error in a change of 21% (23% among films), against a bar of 11% and 64% for predicting no change", "least_change_taken_as_resolved": "26%"}, "refractive index": {"bar": "missed, with an error in a change of 4.1% among films, against a bar of 3.5% and 19% for predicting no change", "least_change_taken_as_resolved": "7%"}, "dielectric constant κ": {"bar": "missed, with an error in a change of 37% (45% among films), against a bar of 15% and 90% for predicting no change", "least_change_taken_as_resolved": "57%"}, "Tauc gap": {"bar": "missed, with an error in a change of 23%, against a bar of 9% and 39% for predicting no change", "least_change_taken_as_resolved": "26%"}, "mean bond length": {"bar": "missed, with an error in a change of 2.7% among films, against a bar of 2% and 22% for predicting no change", "least_change_taken_as_resolved": "4%"}, "mean coordination number": {"bar": "missed, with an error in a change of 13% (15% among films), against a bar of 10% and 69% for predicting no change", "least_change_taken_as_resolved": "17%"}}}, "atoms_in_the_cell": {"Ba": 11, "O": 63, "Ti": 26}, "density_g_per_cm3": 4.596, "youngs_modulus_gpa": 98.371, "mean_coordination": 6.459, "mean_bond_length_angstrom": 2.286, "formation_energy_ev_per_atom": -3.392, "bulk_modulus_gpa": 92.069, "shear_modulus_gpa": 37.208, "failures": [], "structure_from_the_learned_potential": {"cubic_cell_side_angstrom": 11.113, "positions_angstrom": {"Ba": [[0.991, 2.698, 4.464], [9.143, 7.528, 2.108], [8.747, 0.658, 5.11], [6.142, 8.194, 5.259], [9.179, 3.009, 8.488], [1.613, 6.38, 2.659], [5.437, 1.576, 10.69], [3.365, 8.521, 8.422], [8.615, 5.146, 4.888], [5.816, 5.443, 8.581], [5.084, 7.602, 1.169]], "O": [[3.266, 2.329, 3.124], [7.004, 3.693, 10.254], [7.302, 4.108, 6.763], [4.607, 3.705, 6.781], [8.129, 3.872, 1.74], [0.85, 2.943, 1.742], [9.358, 10.325, 2.959], [1.4, 0.32, 2.572], [10.66, 10.192, 9.867], [1.575, 5.192, 0.035], [8.654, 5.74, 9.417], [5.822, 10.506, 9.185], [9.533, 2.239, 2.988], [0.819, 8.766, 4.07], [10.512, 3.932, 6.182], [6.894, 1.592, 6.984], [7.379, 2.787, 4.397], [9.987, 4.5, 0.125], [10.165, 6.598, 7.027], [6.629, 0.457, 3.133], [0.163, 4.779, 8.689], [1.895, 0.643, 11.068], [7.416, 6.938, 7.066], [6.136, 10.052, 0.61], [4.021, 10.607, 4.165], [5.321, 4.6, 4.507], [8.268, 0.196, 9.396], [0.686, 7.374, 9.264], [2.856, 4.679, 4.1], [5.643, 2.663, 2.344], [2.232, 9.05, 10.769], [3.843, 0.366, 1.617], [10.732, 9.303, 6.896], [10.433, 1.557, 10.501], [4.203, 6.48, 6.7], [1.662, 10.68, 8.372], [3.775, 3.723, 9.304], [6.216, 7.958, 9.88], [8.728, 8.669, 9.044], [7.959, 10.17, 7.016], [2.168, 1.276, 6.237], [3.975, 6.247, 10.275], [8.571, 9.639, 0.462], [0.397, 9.505, 1.369], [2.444, 9.827, 6.031], [4.209, 1.256, 7.746], [7.285, 6.234, 0.809], [10.492, 4.955, 2.951], [4.854, 1.623, 5.064], [1.545, 2.263, 8.768], [0.098, 0.101, 4.901], [10.475, 0.635, 7.629], [2.189, 4.244, 6.755], [5.172, 10.191, 6.565], [4.002, 5.169, 1.669], [0.992, 6.435, 5.531], [2.932, 8.933, 2.282], [10.854, 7.156, 0.39], [3.695, 7.676, 4.372], [6.964, 8.766, 2.828], [9.453, 7.652, 4.675], [8.004, 1.089, 1.012], [3.403, 2.914, 0.528]], "Ti": [[7.072, 9.408, 10.15], [0.432, 8.615, 10.562], [7.385, 10.261, 1.959], [1.003, 10.913, 6.646], [9.56, 10.176, 8.123], [0.857, 0.808, 9.552], [7.577, 2.34, 2.562], [10.886, 7.836, 5.626], [2.311, 1.884, 1.442], [6.213, 3.038, 5.898], [2.824, 9.126, 4.197], [0.089, 5.714, 10.272], [10.192, 3.605, 1.867], [8.024, 4.861, 0.021], [0.032, 10.321, 3.217], [0.455, 5.142, 6.902], [3.115, 2.813, 7.9], [3.32, 4.758, 10.922], [2.167, 10.156, 1.195], [3.85, 0.421, 6.026], [6.418, 11.047, 7.574], [3.739, 5.057, 5.783], [4.721, 0.964, 3.136], [9.209, 0.27, 10.936], [4.302, 3.996, 3.05], [8.762, 7.034, 8.166]]}}, "structure_relaxed_by_dft": {"cubic_cell_side_angstrom": 11.078, "positions_angstrom": {"Ba": [[0.98, 2.679, 4.448], [9.126, 7.479, 2.102], [8.719, 0.639, 5.115], [6.132, 8.154, 5.238], [9.132, 2.991, 8.449], [1.611, 6.36, 2.623], [5.422, 1.575, 10.667], [3.431, 8.521, 8.437], [8.58, 5.121, 4.864], [5.8, 5.426, 8.544], [5.057, 7.605, 1.166]], "O": [[3.27, 2.304, 3.126], [6.972, 3.666, 10.212], [7.271, 4.121, 6.743], [4.584, 3.686, 6.729], [8.112, 3.846, 1.726], [0.853, 2.952, 1.737], [9.313, 10.294, 2.943], [1.396, 0.347, 2.56], [10.628, 10.184, 9.831], [1.579, 5.156, 0.029], [8.606, 5.715, 9.385], [5.786, 10.475, 9.161], [9.517, 2.249, 3.011], [0.792, 8.724, 4.043], [10.466, 3.897, 6.16], [6.912, 1.614, 6.983], [7.365, 2.769, 4.401], [9.952, 4.511, 0.126], [10.134, 6.568, 6.999], [6.619, 0.445, 3.13], [0.142, 4.768, 8.657], [1.91, 0.664, 11.029], [7.394, 6.932, 7.048], [6.131, 10.027, 0.608], [3.989, 10.555, 4.156], [5.301, 4.596, 4.472], [8.241, 0.205, 9.4], [0.68, 7.36, 9.227], [2.835, 4.65, 4.06], [5.639, 2.646, 2.345], [2.236, 9.025, 10.746], [3.828, 0.346, 1.618], [10.655, 9.285, 6.862], [10.409, 1.57, 10.474], [4.195, 6.459, 6.677], [1.661, 10.637, 8.354], [3.783, 3.693, 9.276], [6.184, 7.945, 9.826], [8.73, 8.641, 9.028], [7.879, 10.156, 7.026], [2.17, 1.268, 6.232], [3.946, 6.25, 10.225], [8.557, 9.587, 0.46], [0.389, 9.522, 1.354], [2.413, 9.778, 6.019], [4.253, 1.228, 7.699], [7.235, 6.205, 0.806], [10.456, 4.964, 2.934], [4.858, 1.579, 5.045], [1.56, 2.255, 8.717], [0.104, 0.103, 4.878], [10.448, 0.642, 7.609], [2.188, 4.232, 6.74], [5.119, 10.111, 6.551], [3.988, 5.201, 1.657], [0.958, 6.391, 5.481], [2.9, 8.901, 2.288], [10.864, 7.139, 0.402], [3.678, 7.62, 4.358], [6.945, 8.715, 2.811], [9.373, 7.643, 4.676], [8.002, 1.079, 1.029], [3.434, 2.935, 0.575]], "Ti": [[7.044, 9.395, 10.126], [0.439, 8.603, 10.527], [7.398, 10.216, 1.968], [0.976, 10.876, 6.638], [9.482, 10.152, 8.107], [0.859, 0.819, 9.517], [7.571, 2.316, 2.559], [10.828, 7.805, 5.605], [2.31, 1.89, 1.444], [6.205, 3.014, 5.887], [2.795, 9.072, 4.197], [0.104, 5.7, 10.239], [10.164, 3.609, 1.857], [7.99, 4.837, 0.019], [0.03, 10.296, 3.188], [0.452, 5.111, 6.868], [3.129, 2.796, 7.854], [3.331, 4.748, 10.883], [2.193, 10.152, 1.192], [3.814, 0.377, 5.992], [6.315, 11.048, 7.546], [3.724, 5.052, 5.738], [4.726, 0.963, 3.149], [9.21, 0.266, 10.92], [4.285, 3.989, 3.015], [8.743, 7.011, 8.142]]}}, "run_times": ["melt and quench on the learned potential PET-MAD-S 1.6 (with VASP's single points, to correct its pressure), 6 runs (98 to 100 atoms): 5,301 to 6,406 s each on 4 vCPUs (AMD EPYC, Intel Xeon).", "r²SCAN+rVV10 relaxation in VASP, 6 runs (98 to 100 atoms): 1,167 to 5,300 s each on 16 vCPUs (AMD EPYC, Intel Xeon).", "r²SCAN response to a field in VASP, 4 runs (98 atoms): 1,116 to 2,567 s each on 16 vCPUs (AMD EPYC, Intel Xeon).", "r²SCAN+rVV10 force constants in VASP, 4 runs (98 atoms): 705 to 1,806 s each on 16 vCPUs (AMD EPYC, Intel Xeon).", "r²SCAN+rVV10 elastic constants in VASP, 6 runs (98 to 100 atoms): 1,352 to 2,993 s each on 16 vCPUs (AMD EPYC, Intel Xeon).", "HSE06 levels in VASP, 4 runs (98 atoms): 244 to 443 s each on 16 vCPUs (AMD EPYC, Intel Xeon).", "r²SCAN optical spectrum in VASP, 4 runs (98 atoms): 818 to 1,521 s each on 16 vCPUs (AMD EPYC, Intel Xeon)."]}